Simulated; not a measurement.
{"formula": "Y6Mg23Rh", "space_group": "Fm-3m", "property": "electric field gradients and quadrupole couplings", "method": {"name": "r²SCAN", "program": "dft", "known_error": "In our tests on 74 crystals, 83 quadrupole couplings of various elements lay typically 10% from the measured ones, and within 25% four times in five, though small ones can be far off."}, "notes": ["The gradients are for atoms at rest. Vzz is the tensor's principal value of largest size. A coupling is the size of eQVzz/h, for the isotope's tabulated quadrupole moment Q (Stone, IAEA, INDC(NDS)-0833, 2021). A site's number counts its element's sites in the structure's order."], "caution": "Some of these results are doubtful; see the notes after them.", "values": {"sites": {"Y": {"Vzz_1e21_V_per_m2": -0.59, "asymmetry": 0.0}, "Mg1": {"Vzz_1e21_V_per_m2": 0.0}, "Mg2": {"Vzz_1e21_V_per_m2": -0.48, "asymmetry": 0.58, "Vzz_axis": "along ⟨110⟩", "isotope": "25Mg", "quadrupole_coupling_size_MHz": 2.29, "highest_NQR_line_MHz": 0.649}, "Mg3": {"Vzz_1e21_V_per_m2": -0.07, "asymmetry": 0.0, "Vzz_axis": "along ⟨111⟩ (towards a neighbouring Mg)", "isotope": "25Mg", "quadrupole_coupling_size_MHz": 0.334, "highest_NQR_line_MHz": 0.1}, "Mg4": {"Vzz_1e21_V_per_m2": 0.21, "asymmetry": 0.0, "Vzz_axis": "along ⟨111⟩", "isotope": "25Mg", "quadrupole_coupling_size_MHz": 1.03, "highest_NQR_line_MHz": 0.309}, "Rh": {"Vzz_1e21_V_per_m2": 0.0}}}, "structure": {"cell": {"a": 14.299}, "sites": [["Y", "24e", 0.3065, 0, 0], ["Mg", "4a", 0, 0, 0], ["Mg", "24d", 0, 0.25, 0.25], ["Mg", "32f", 0.1204, 0.1204, 0.1204], ["Mg", "32f", 0.3298, 0.3298, 0.3298], ["Rh", "4b", 0.5, 0.5, 0.5]], "relaxed_in": "r²SCAN", "starting_structure": "a guess, made by putting other elements into another crystal's structure, and relaxing or resizing it with learned potentials"}, "ground_state": {"method": "r²SCAN", "program": "dft", "energy_above_hull_meV_per_atom": 0, "magnetic_order": "none"}, "notes_on_the_results": {"notes": ["At Mg2, a coarser mesh of k-points changes the gradient by 6%.", "At Mg4, a coarser mesh of k-points changes the gradient by 15%.", "At Y, a coarser mesh of k-points may change the gradient by up to a quarter, or by 0.04 × 10²¹ V/m² where it is small."]}, "run_times": {"this_property": ["r²SCAN single point with electric field gradients (30 atoms, 5×5×5 k-mesh): 14 s on 16 vCPUs (Intel Xeon).", "r²SCAN single point with electric field gradients (30 atoms, 4×4×4 k-mesh): 30 s on 4 vCPUs (Intel Xeon).", "Together these used 5.7 vCPU-minutes."]}}